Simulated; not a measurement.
{"formula": "CuAsO2", "space_group": "P-1", "property": "orbital make-up of the electronic states", "method": {"name": "r²SCAN+rVV10, with Löwdin's projections of the states", "program": "our DFT code", "known_error": "In our tests on 61 crystals, our DFT code and VASP agreed within 0.05 eV on a centre and 1 point on a share nine times in ten, but another choice of orbitals often changes a share by 10 to 60% of itself, and typically moves a centre by 0.1 eV, or by 0.3 for an early metal's d and 0.7 for a metal's p."}, "notes": ["Our DFT code projects the states on free atoms' orbitals, made orthogonal by Löwdin's method, and our own script averages over energy, so counts and shares are approximate.", "A shell's centre is the mean energy of the middle 80% of its filled states, over all its element's atoms, and its marks are the means around their 10% and 90% points. Its count includes its share of the bonds, so a formally empty shell has one too.", "What a shell has below the lowest energy that is counted, as in the 2s bands of N, O and F, is left out, so its count can be short.", "Energies are from the valence-band top, and states are counted down to −12 eV, or −17 for As 4s. A shell may have gaps between its marks, so its centre is a mean and needn't be a level. Weight in a distant band can pull a mark far out, and the centre too.", "The shares of the highest filled and the lowest empty state are means over any states that are degenerate with them. Those within 0.3 eV can differ, since a flatter band nearby can outweigh that state.", "The rest of the states lies in shells that aren't named, such as most elements' outer s, or in no orbital, as between the atoms. Most metals' empty p shells aren't projected on, so their neighbours' counts and shares take in part of that weight.", "The remaining notes are on the crystal's structure and ground state.", "r²SCAN binds monovalent Cu in oxides too weakly against divalent Cu and the metal, by about 0.1 eV for each Cu atom in our test against measurement. So it makes Cu₂O unstable against CuO and Cu, though the real one is stable.", "r²SCAN+rVV10 puts Cu's and Ag's filled d levels too high, so such a compound's gap is typically 0.8 to 1.5 eV too narrow, and can close."], "structure": {"cell": {"a": 4.616, "b": 5.132, "c": 5.552, "alpha": 61.77, "beta": 71.4, "gamma": 75.54}, "sites": [["Cu", "2i", 0.0626, 0.2171, 0.0415], ["As", "2i", 0.3737, 0.3203, 0.4176], ["O", "2i", 0.2634, 0.895, 0.6514], ["O", "2i", 0.3969, 0.3174, 0.7387]], "relaxed_in": "r²SCAN+rVV10", "starting_structure": "a calculated one from the Alexandria database"}, "values": {"filled_shells": {"Cu 3d": {"electrons_per_atom": 9.6, "centre_eV": -1.77, "lower_mark_eV": -3.6, "upper_mark_eV": -1.0}, "As 4s": {"electrons_per_atom": 1.4, "centre_eV": -9.09, "lower_mark_eV": -12.6, "upper_mark_eV": -2.2}, "As 4p": {"electrons_per_atom": 1.7, "centre_eV": -5.73, "lower_mark_eV": -8.1, "upper_mark_eV": -1.9}, "O 2p": {"electrons_per_atom": 4.9, "centre_eV": -5.3, "lower_mark_eV": -8.5, "upper_mark_eV": -2.3}}, "shares_within_0.3_eV_of_the_valence_band_top_percent": {"Cu 3d": 70, "O 2p": 18, "As 4p": 1, "As 4s": 1, "the rest": 9}, "shares_within_0.3_eV_of_the_conduction_band_bottom_percent": {"As 4p": 63, "O 2p": 12, "Cu 3d": 5, "As 4s": 1, "the rest": 19}, "shares_of_the_highest_filled_state_percent": {"Cu 3d": 69, "O 2p": 20, "As 4s": 2, "As 4p": 1, "the rest": 8}, "shares_of_the_lowest_empty_state_percent": {"As 4p": 69, "O 2p": 12, "Cu 3d": 3, "the rest": 16}}, "ground_state": {"method": "r²SCAN+rVV10", "program": "our DFT code", "energy_above_hull_meV_per_atom": 117, "magnetic_order": "none"}, "run_times": {"this_property": ["Our DFT code, r²SCAN+rVV10 single point with density of states (8 atoms, 6×6×6 k-mesh, 2,028-point k-mesh for the density of states): 30 s on 16 vCPUs (AMD EPYC)."]}}